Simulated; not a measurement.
{"formula": "WMnFeGa", "space_group": "F-43m", "property": "magnetic moments under pressure", "method": {"name": "r²SCAN, from cells of slightly less and more volume with the shape and atoms relaxed, at 0 K", "program": "dft", "known_error": "In our tests of r²SCAN on three strongly magnetic metals, the net moment's fall with pressure was within 12% of the measured one in two of them, but three times too small in YFe₂, and in 29 crystals whose d ln m/d ln V was 1 or more, another meta-GGA found no magnetic order in half, and typically differed by a factor of two in the rest."}, "notes": ["The values leave out spin–orbit coupling.", "The remaining notes are on the crystal's structure and ground state.", "r²SCAN puts the magnetic metals Cr, Fe and Co too low in energy beside many of their compounds, so one that has been made can seem unstable, most of all where that element is among its competing phases.", "r²SCAN can give a metal moments that are too large, or that the real one lacks, and can choose the wrong order."], "caution": "The crystal's structure or ground state is in some doubt; see the notes after the results.", "values": {"log_moment_slope_with_log_volume": 1.71, "hydrostatic_bulk_modulus_GPa": 169}, "structure": {"cell": {"a": 5.966}, "sites": [["W", "4a", 0, 0, 0], ["Mn", "4c", 0.25, 0.25, 0.25], ["Fe", "4d", 0.75, 0.75, 0.75], ["Ga", "4b", 0.5, 0.5, 0.5]], "relaxed_in": "r²SCAN", "starting_structure": "a calculated one from the Open Quantum Materials Database"}, "ground_state": {"method": "r²SCAN", "program": "dft", "energy_above_hull_meV_per_atom": 156, "magnetic_order": "antiferromagnetic"}, "notes_on_the_results": {"notes": ["With 2% less and more volume (steps of 0.02 in ln V), and the shape and atoms relaxed, in the same magnetic order, the pressure changes by +3.52 and −3.24 GPa, which is a bulk modulus of 169 GPa.", "The integral of the spin density's size, which is 1.42 μB per atom, changes by −3.53% when squeezed and by +3.32% when stretched, so d ln m/d ln V is 1.71.", "The remaining notes are on the crystal's structure and ground state.", "In its magnetic order, a distortion strains the crystal by up to 0.5%, which is averaged out in the structure that is given."]}, "run_times": {"this_property": ["r²SCAN relaxation in a fixed cell, 7 runs (8 atoms, 810 k-points, spin-polarised, 1 step): 11 to 26 s each on 16 vCPUs, summing to 1.8 min."]}}